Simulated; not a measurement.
{"formula": "Ti2SbP", "space_group": "P6_3/mmc", "property": "electric field gradients and quadrupole couplings", "method": {"name": "r²SCAN", "program": "dft", "known_error": "In our tests on 74 crystals, 83 quadrupole couplings of various elements lay typically 10% from the measured ones, and within 25% four times in five, though small ones can be far off."}, "notes": ["The gradients are for atoms at rest. Vzz is the tensor's principal value of largest size. A coupling is the size of eQVzz/h, for the isotope's tabulated quadrupole moment Q (Stone, IAEA, INDC(NDS)-0833, 2021).", "Spin–orbit coupling is left out, which can move the gradients at and beside Sb. In our tests it moved some heavy elements' by next to nothing, and Bi's in Bi₂Se₃ by over half."], "caution": "Some of these results are doubtful; see the notes after them.", "values": {"sites": {"Ti": {"Vzz_1e21_V_per_m2": -0.86, "asymmetry": 0.0, "isotope": "49Ti", "quadrupole_coupling_size_MHz": 5.13, "highest_NQR_line_MHz": 1.1}, "Sb": {"Vzz_1e21_V_per_m2": -9.18, "asymmetry": 0.0, "Vzz_axis": "along c", "isotope": "121Sb", "quadrupole_coupling_size_MHz": 121, "highest_NQR_line_MHz": 36.2}, "P": {"Vzz_1e21_V_per_m2": 0.72, "asymmetry": 0.0}}}, "structure": {"cell": {"a": 3.64, "c": 12.565}, "sites": [["Ti", "4f", "1/3", "2/3", 0.6006], ["Sb", "2c", "1/3", "2/3", 0.25], ["P", "2a", 0, 0, 0]], "relaxed_in": "r²SCAN", "starting_structure": "a calculated one from the Materials Project"}, "ground_state": {"method": "r²SCAN", "program": "dft", "energy_above_hull_meV_per_atom": 0, "magnetic_order": "none"}, "notes_on_the_results": {"notes": ["By Löwdin's projections, Sb's p orbital along the axis of Vzz holds 1.31 electrons, and the two across it 1.21 each on average. These counts move charge from anions to cations, so they compare only between sites with like neighbours, and to about 0.03 electron. So small an imbalance says little about the gradient.", "At Ti and P, a coarser mesh of k-points may change the gradient by up to a quarter, or by 0.04 × 10²¹ V/m² where it is small."]}, "run_times": {"this_property": ["r²SCAN single point with electric field gradients (8 atoms, 3,388 k-points): 12 s on 16 vCPUs (Intel Xeon).", "r²SCAN single point with electric field gradients (8 atoms, 1,500 k-points): 17 s on 4 vCPUs (Intel Xeon).", "r²SCAN single point (8 atoms, 784 k-points): 17 s on 4 vCPUs (Intel Xeon).", "Together these used 5.5 vCPU-minutes."]}}